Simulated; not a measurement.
{"material": "amorphous As₂₂Ge₁₅Te₆₃", "nominal_atomic_percent": {"As": 22.0, "Ge": 15.0, "Te": 63.0}, "how_its_cells_were_made": "A learned potential (a NEP) cooled 6 melts of about 100 atoms (starting temperature 1200 K) at 0.7 K/ps, under 0.3 GPa, and another, PET-MAD, annealed them. VASP, in r²SCAN+rVV10 without spin, then relaxed each glass's atoms and volume at 0 K. The melts were cooled under a load, which was chosen to bring six trial glasses near their measured densities. So fast a quench leaves more disorder than a real glass has, and the composition may really crystallise or unmix.", "cell": "Number 4 of 6. One cell's values scatter about the glass's.", "atoms_in_the_cell": {"As": 22, "Ge": 15, "Te": 63}, "structure": {"method": "A learned potential's quench, last relaxed in r²SCAN+rVV10 by our DFT code.", "cubic_cell_side_angstrom": 14.967, "positions_angstrom": {"As": [[14.61, 9.79, 13.5], [11.81, 0.06, 7.81], [2.9, 13.33, 11.1], [6.79, 5.36, 4.51], [0.66, 11.13, 7.93], [9.38, 14.54, 7.95], [10.61, 3.88, 12.77], [3.46, 0.62, 11.84], [4.86, 9.79, 3.28], [7.98, 10.58, 2.02], [0.39, 11.17, 11.61], [12.89, 1.44, 0.21], [0.96, 13.26, 6.61], [1.19, 13.09, 12.96], [10.42, 3.45, 7.78], [13.68, 3.8, 14.75], [2.41, 14.04, 3.02], [7.18, 9.35, 4.06], [8.68, 2.21, 2.09], [8.91, 13.55, 10.14], [1.17, 12.3, 4.35], [13.03, 12.03, 11.22]], "Ge": [[5.77, 8.86, 12.13], [5.82, 0.52, 11.04], [1.93, 5.65, 9.6], [4.19, 11.67, 12.45], [3.66, 5.78, 14.4], [1.34, 4.21, 7.71], [7.92, 6.13, 12.16], [5.07, 7.2, 7.6], [13.65, 10.59, 2.14], [5.53, 3.49, 0.91], [12.58, 6.52, 2.61], [13.98, 7.58, 7.78], [11.49, 0.36, 13.45], [8.49, 1.87, 8.2], [1.84, 9.07, 14.66]], "Te": [[13.45, 11.72, 14.76], [6.31, 13.48, 9.46], [5.84, 12.07, 2.35], [14.76, 9.43, 6.08], [6.85, 1.92, 6.08], [11.59, 8.99, 2.14], [9.68, 11.15, 9.43], [13.18, 3.74, 12.16], [3.54, 13.42, 7.07], [0.47, 7.78, 9.93], [8.07, 14.67, 0.86], [10.42, 13.33, 14.77], [6.91, 2.73, 10.16], [1.83, 1.72, 0.16], [8.9, 7.89, 14.12], [11.36, 1.81, 2.26], [3.94, 5.3, 1.99], [7.29, 5.91, 7.01], [3.79, 10.31, 5.69], [7.77, 7.13, 2.85], [3.45, 9.49, 11.21], [9.23, 14.37, 3.83], [14.06, 5.15, 6.79], [13.4, 14.65, 11.67], [0.38, 14.73, 1.48], [10.49, 9.62, 12.72], [9.05, 3.91, 4.52], [11.31, 1.84, 5.88], [6.72, 11.15, 12.98], [10.03, 11.71, 3.37], [11.29, 5.66, 4.78], [1.28, 6.22, 13.45], [0.23, 6.12, 2.9], [5.64, 1.38, 2.39], [12.11, 2.16, 9.36], [9.54, 1.55, 12.21], [4.06, 0.12, 14.36], [12.77, 8.31, 12.08], [3.48, 4.13, 6.23], [10.42, 8.81, 6.05], [11.41, 7.88, 8.4], [5.56, 7.56, 14.4], [4.45, 6.16, 9.94], [4.47, 3.51, 13.46], [8.05, 4.14, 0.45], [0.01, 1.91, 5.07], [3.59, 0.99, 8.39], [1.54, 4.06, 11.66], [0.95, 9.31, 2.25], [14.61, 3.43, 2.75], [2.72, 11.68, 14.72], [10.08, 5.38, 10.73], [5.73, 9.74, 7.55], [7.44, 8.04, 10.31], [11.7, 5.44, 0.39], [13.12, 11.66, 8.64], [0.99, 1.8, 8.82], [9.7, 11.5, 6.61], [6.65, 14.3, 5.12], [3.15, 6.87, 5.86], [2.61, 1.29, 4.41], [6.89, 14.33, 13.2], [13.58, 12.63, 3.8]]}}, "density": {"method": "The volume that VASP's r²SCAN+rVV10 gave after the learned potential's quench.", "known_error": "It was about 4% under the measured density in 32 chalcogenide glasses and films.", "g_per_cm3": 5.34}, "thermal_conductivity": {"method": "Calculated by the harmonic theory of Allen and Feldman, in r²SCAN+rVV10 without spin, by our plane-wave PAW DFT code. That relaxed the cell's atoms again at its volume, to 0.003 eV/Å, and found its force constants by perturbation theory, at 300 eV and Γ. They were interpolated to 4×4×4 wavevectors, with the long-ranged forces of the Born charges. A mode's diffusivity sums its couplings to the others by the heat flux, and we gave that sum's delta function a Gaussian's standard deviation of 0.29 meV, which is four spacings of the lower half of the modes. The modes have Bose–Einstein statistics, and the structure is frozen at every temperature. Anharmonicity, the long free paths of sound waves, any electrons' heat and a film's interfaces are left out.", "known_error": "It usually reads low, and it failed its check on changes. For about 35 chalcogenide glasses and films at room temperature, it gave a median of about 0.75 of the measured value, and 0.6 to 1.15 for eight in ten. Most bulk selenides read about 0.7, as did Ge₂Sb₂Te₅, the best-measured film, while one laboratory's films and two Te-rich glasses mostly read high. It followed the changes among bulk Ge–Ga–Se glasses, but among like tellurides it did worse than assuming none. Other temperatures are unchecked, and many such glasses soften or crystallise below 600 K.", "at_300_k_w_per_m_k": 0.126, "along_x_y_and_z_at_300_k_w_per_m_k": [0.126, 0.133, 0.119], "by_temperature_w_per_m_k": {"100 K": 0.119, "150 K": 0.123, "200 K": 0.125, "250 K": 0.125, "300 K": 0.126, "400 K": 0.126, "500 K": 0.126, "600 K": 0.127}}, "dielectric_response": {"method": "Perturbation theory in r²SCAN+rVV10 by our DFT code, on one shifted k-point, with the ions' part from the harmonic modes at Γ. One soft mode can dominate that part in a cell.", "known_error": "These weren't checked against measurements, and defect levels in a quenched cell's gap can inflate them. In 99 chalcogenide cells the electronic constant was a median 6% above that of a method in VASP, and the static one 9%. In this cell, the program warned that the k-points may be too few for this response.", "electronic_dielectric_constant": 16.1, "static_dielectric_constant": 24.6, "mean_born_charges_e": {"As": 0.59, "Ge": 2.02, "Te": -0.69}}, "run_times": ["r²SCAN+rVV10 relaxation, perturbation theory with a field and Allen–Feldman sums in our DFT code (100 atoms): 4,126 s on 16 vCPUs (AMD EPYC)."]}